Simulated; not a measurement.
{"formula": "Ba6Bi3As", "space_group": "P2_1/c", "property": "refractive index and optical absorption", "method": {"name": "r²SCAN+rVV10 by independent particles, moved to HSE06's gap, without excitons, local fields, phonons or spin–orbit coupling", "program": "dft", "known_error": "In our tests on 54 crystals with direct gaps over 1.2 eV, it missed the refractive index measured below the gap by 3% on average, while Abbe numbers were about a quarter too high, and absorption near the edge was often only half the measured."}, "notes": ["If p, d or f levels of Bi form a band edge, spin–orbit coupling mixes them, which can brighten a weak or forbidden transition, though not one that parity forbids, and can shrink the spread between polarisations.", "The onsets share the error of HSE06's gap. In our tests on 56 compounds of Tl, Pb or Bi, HSE06 without spin–orbit coupling missed the measured gap by 0.5 eV on average, and was usually too wide.", "The remaining notes are on the crystal's structure and ground state.", "The ground state's two gaps alone don't show whether spin–orbit coupling has inverted the bands.", "Without spin–orbit coupling, the gap in r²SCAN+rVV10 of a compound of Pb, Bi or Po can be far wider than the real one, as it is in PbTe and Bi₂Te₃.", "With spin–orbit coupling a gap in r²SCAN+rVV10 is usually too narrow, unless the bands are inverted, so it needn't be nearer the real one than the gap without."], "caution": "Some of these results are doubtful; see the notes after them.", "values": {"refractive_index_at_long_wavelengths": 2.97, "electronic_permittivity": 8.84, "refractive_index_at_589_nm": 3.75, "refractive_index_at_589_nm_by_polarisation": {"along b": 3.68, "nearly perpendicular to the bc plane": 3.67, "at 5° from c": 3.9}, "birefringence_at_long_wavelengths": 0.096, "birefringence_at_589_nm": 0.227, "abbe_number": null, "onset_of_direct_absorption_at_1_per_μm_eV": 1.13, "onset_above_band_gap_eV": 0.17, "onset_of_direct_absorption_at_10_per_μm_eV": 1.74, "direct_absorption_at_589_nm_per_μm": 30, "efficiency_of_an_ideal_solar_cell_0.5_μm_thick_by_direct_absorption_percent": 26.8}, "structure": {"cell": {"a": 8.513, "b": 9.192, "c": 14.72, "beta": 125.18}, "sites": [["Ba", "4e", 0.1255, 0.1798, 0.4328], ["Ba", "4e", 0.2545, 0.6956, 0.4286], ["Ba", "4e", 0.4047, 0.0732, 0.2588], ["Bi", "2a", 0, 0, 0], ["Bi", "4e", 0.2207, 0.0816, 0.749], ["As", "2d", 0.5, 0, 0.5]], "relaxed_in": "r²SCAN+rVV10", "starting_structure": "a calculated one from the Alexandria database"}, "ground_state": {"method": "r²SCAN+rVV10", "program": "dft", "energy_above_hull_meV_per_atom": 62, "magnetic_order": "none"}, "notes_on_the_results": {"notes": ["Every transition is moved up by 0.16 eV, which makes the least direct gap 0.96 eV, as in HSE06. That is also its band gap.", "The transition across r²SCAN+rVV10's least direct gap, at Γ, is weak: its Kane energy 2|p|²/m is 0.95 eV, as a mean over polarisations. The first transition at that point whose mean Kane energy is 1 eV or more lies 1.63 eV higher.", "Some polarisation reaches 1 per μm at 1.01 eV, and at 1.28 eV all of them do, a spread of 0.27 eV. The first polarisation lies at 15° from c and the last at 61° from c, 76° apart.", "Up to 8 eV, the mean ε₂, smoothed by 0.1 eV, has a peak of 11 at 3.0 eV.", "Light of 589 nm lies above the direct gap, so the index there is the real part of a complex one, which we haven't tested and which can change fast with the wavelength. The mean index doesn't rise from 656 nm to 486, where it is 3.83 and 3.22, so it has no Abbe number.", "Sunlight (AM1.5G) offers 50.2 mA/cm² above the band gap of 0.96 eV, of which a film 500 nm thick on a mirror, with no reflection at its front, absorbs 43.3. With only the radiative loss of a perfect absorber with that gap, a film's efficiency would be 26.8%.", "Spin–orbit coupling, which is left out, narrows the least direct gap by 0.31 eV, and may move the onsets by as much. A solar cell's efficiency could be far from this one.", "Spin–orbit coupling may invert these bands, which would make this spectrum's edge false."]}, "run_times": {"this_property": ["HSE06 single point with band energies (20 atoms, 8 k-points, bands at 5 k-points): 28 s on 32 vCPUs (AMD EPYC).", "r²SCAN+rVV10 single point with independent-particle optics (20 atoms, 36 k-points, 18-point k-mesh for the optics, 333 bands, k·p interpolation between the k-points): 68 s on 16 vCPUs (AMD EPYC).", "r²SCAN+rVV10 single point with independent-particle optics (20 atoms, 36 k-points, 1 k-point for the optics, 98 empty bands): 53 s on 16 vCPUs (AMD EPYC).", "Together these used 47 vCPU-minutes."]}}